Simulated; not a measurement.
{"formula": "Na3Pa2NpSe6", "space_group": "C2/m", "property": "electric field gradients and quadrupole couplings", "method": {"name": "r²SCAN+rVV10", "program": "dft", "known_error": "In our tests on 74 crystals, none a known magnet or with a U, 83 quadrupole couplings lay typically 10% from the measured ones, but small ones can be far off, and in four salts with nearly degenerate d orbitals Fe's Mössbauer splittings were mostly 1.6 to 3 times too large."}, "notes": ["The gradients are for atoms at rest. Vzz is the tensor's principal value of largest size. A coupling is the size of eQVzz/h, for the isotope's tabulated quadrupole moment Q (Stone, IAEA, INDC(NDS)-0833, 2021). A site's number counts its element's sites in the structure's order.", "Spin–orbit coupling is left out, which can move the gradients at and beside Pa and Np. In our tests it moved some heavy elements' by next to nothing, and Bi's in Bi₂Se₃ by over half.", "The gradients are those of the magnetic state, whose order, uneven filling of the orbitals or slight distortion can give a site a gradient or an asymmetry that the structure's symmetry forbids. Where it makes a site's atoms differ, the largest is given. An NQR line leaves out the hyperfine field of that order, which would split it.", "The remaining notes are on the crystal's structure and ground state.", "Few compounds of Pa have been made, so a missing competing phase is likelier than usual.", "A partly filled 5f shell has several states in r²SCAN, and a calculation can end in one that is up to 0.1 eV per atom above the lowest, with another gap and another ranking of the magnetic orders.", "The ground state's moments on protactinium and neptunium are the spins alone, without the orbital moments that spin–orbit coupling brings. The real moments on protactinium and neptunium, and their order, may be quite different, or they may vanish.", "r²SCAN puts the filled 5f levels of protactinium and neptunium too high and the empty ones too low, which can close a gap, and then makes its magnetic order unreliable.", "r²SCAN+rVV10 can give a metal moments that are too large, or that the real one lacks, and can choose the wrong order."], "caution": "Some of these results are doubtful; see the notes after them.", "structure": {"cell": {"a": 18.498, "b": 4.089, "c": 8.517, "beta": 106.33}, "sites": [["Na", "2a", 0, 0, 0], ["Na", "4i", 0.3351, 0, 0.6564], ["Pa", "4i", 0.3242, 0, 0.1438], ["Np", "2c", 0, 0, 0.5], ["Se", "4i", 0.1654, 0, 0.6019], ["Se", "4i", 0.1628, 0, 0.0923], ["Se", "4i", 0.4911, 0, 0.2498]], "relaxed_in": "r²SCAN+rVV10", "starting_structure": "a calculated one from the Alexandria database"}, "values": {"sites": {"Na1": {"Vzz_1e21_V_per_m2": -0.28, "asymmetry": 0.31, "Vzz_axis": "along a", "isotope": "23Na", "quadrupole_coupling_size_MHz": 0.717, "highest_NQR_line_MHz": 0.364}, "Na2": {"Vzz_1e21_V_per_m2": 0.25, "asymmetry": 0.45, "Vzz_axis": "towards a neighbouring Se", "isotope": "23Na", "quadrupole_coupling_size_MHz": 0.626, "highest_NQR_line_MHz": 0.323}, "Pa": {"Vzz_1e21_V_per_m2": null}, "Np": {"Vzz_1e21_V_per_m2": null}, "Se1": {"Vzz_1e21_V_per_m2": -0.96, "asymmetry": 0.19}, "Se2": {"Vzz_1e21_V_per_m2": -1.09, "asymmetry": 0.04}, "Se3": {"Vzz_1e21_V_per_m2": 1.93, "asymmetry": 0.58}}}, "ground_state": {"method": "r²SCAN+rVV10", "program": "dft", "energy_above_hull_meV_per_atom": 20, "magnetic_order": "ferromagnetic", "kind_of_order_is_decided_in_this_method": false}, "notes_on_the_results": {"notes": ["In 10²¹ V/m², Vzz comes out as +8.42 (asymmetry 0.63) at Pa and −8.81 (asymmetry 0.93) at Np. That isn't given as a value, since the f shell may be partly filled, and this calculation can't be relied on for which of its orbitals are filled.", "At Se1, Se2 and Se3, a coarser mesh of k-points may change the gradient by up to a quarter, or by 0.04 × 10²¹ V/m² where it is small.", "Where the asymmetry is near 1, Vzz's sign and axis say little.", "The remaining notes are on the crystal's structure and ground state.", "The magnetic order is undecided, since the lowest states are too close to rank with confidence."]}, "run_times": {"this_property": ["r²SCAN+rVV10 single point with electric field gradients, 2 runs (12 atoms, spin-polarised): 3.5 min (288 k-points) and 7.6 min (648 k-points) on 16 vCPUs (Intel Xeon)."]}}